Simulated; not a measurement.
{"material": "amorphous SiO₂/largely crystalline HfO₂ with an oxide layer of 75% Sc and 25% C", "family": "dipole layers between amorphous silica and largely crystalline hafnia", "design": {"dopant": "Sc", "codopant": "C", "share": 25}, "added_cations_1e14_per_cm2": {"C": 1.81, "Sc": 5.44}, "method": "Learned potentials made this structure. NEP89 quenched the two films, and PET-MAD relaxed them, and then, with every mass set to 25 u, melted the middle of the stack at 5000 K, held it at 3200 K for 4.5 ps, cooled it to 1400 K in 9 ps and then to 100 K, and relaxed it. r²SCAN at 500 eV (PAW, Γ point, dipole correction) then relaxed it for up to 12 steps, towards 0.12 eV/Å. Atoms tagged 0 stayed where the potentials put them, and those tagged 2 moved as one body. The undoped stacks' and crystalline oxides' values were calculated beforehand in the DFT code, with the same PAW files. A threshold shift is the vacuum step of a blank, which is the same stack with a layer of HfO₂, less this stack's. In trials with C alone, no chain of bonds joined the silica to the hafnia in 12 of 16 cells. The shift of such a cell is that of two separate faces with the oxide between them, and not of a bonded gate stack. About half of the carbon was free CO₂.", "check_against_measurements": "This method missed its check: for six elements, differences between mean shifts were 0.32 V off, where 0.25 was allowed and predicting no change gives 0.44. That supports a large change's direction, and not its size. The other quantities are unchecked. No measured shift was compared for C. Measured with Sc alone, in other stacks: −0.05 V for a whole film of its oxide, with fixed charge taken out (Adachi et al., ECS Transactions 11(4), 157, 2007).", "limits": "There is no silicon channel, gate metal or fixed charge, and the layer was put at the interface by hand. The potentials have no explicit long-range electrostatics. PET-MAD's energies favour large dipoles more than r²SCAN's do, so it probably exaggerates differences between layers. The slab's free faces can set its gap. The melt's height is fixed by an assumed volume for each oxide, which the added thickness mostly repeats.", "note": "This is one small glass. Its step scatters from glass to glass by 0.6 to 1.2 V, depending on the layer, so only the mean of many is a prediction. A state's shares are as the DFT code divides it among the atoms, and another division would give other shares.", "zero_of_the_shifts": "The blank only adds HfO₂ to HfO₂, which should shift nothing, yet its vacuum step lies 0.26 ± 0.05 V from that of the stack with no layer, for an unknown cause. So the zero of these shifts is unsure by about that much, and those from the blank were mostly more negative than the measured ones. This layer's mean shift is negative from the blank and positive from the stack with no layer, so the calculation doesn't show which way it moves a threshold.", "threshold_shift_of_all_cells_V": {"mean": -0.112, "standard_error": 0.085, "cells": 128, "mean_from_the_stack_with_no_layer": 0.152}, "r2SCAN": {"vacuum_step_hafnia_less_silica_eV": -1.74, "slab_gap_eV": 3.912, "highest_filled_state_shares": {"O": 0.94, "Si": 0.03, "Hf": 0.02, "Sc": 0.01, "C": 0.0}, "lowest_empty_state_shares": {"O": 0.39, "Si": 0.0, "Hf": 0.54, "Sc": 0.06, "C": 0.01}, "threshold_shift_V": 0.856, "largest_force_left_eV_per_angstrom": 0.331, "dopants": {"C": {"effective_coordination_number": 2.71, "oxygen_bond_angstrom": 1.275, "share_of_its_oxygens_on_Si": 0.0, "share_of_its_oxygens_on_Hf": 0.33}, "Sc": {"effective_coordination_number": 5.1, "oxygen_bond_angstrom": 2.088, "share_of_its_oxygens_on_Si": 0.19, "share_of_its_oxygens_on_Hf": 0.73}}, "Si_O_Si_bridges": 46, "oxygens_on_one_Si": 4, "O_O_bonds": 0}, "structure_from_the_learned_potentials": {"cell_angstrom": [10.5, 10.5, 29.0], "elements": "O Si O O O O Si O O O Si O O Si O O Si Si Si O O Si O O O Si Si O Si O O O Si O O Si Si O O Si O Si O Si O O O O Si Si O O Si O O Si O O Si O O O O O O O Si O O O Si O O O Hf O O O O O Hf O O Hf O O Hf O O O Hf O O O Hf O O O Hf O Hf O O O O O O O O O O O Hf O O Hf Hf Hf O O Hf O O Hf Hf Hf Hf Hf Hf Hf O O O Hf Hf Hf O O O O O O Hf O Sc Sc Sc O O O O O O O O O C Sc Sc Sc O O C O O", "tags": "010010001011001101110100101100110100100110001000000100100001011101101111112212221112112212212112212111222112122222112122222121222111111121111212111111111111111111111", "positions_angstrom": [[7.891, 5.193, 6.296], [9.236, 1.734, 10.385], [6.822, 0.282, 8.026], [1.609, 0.13, 7.976], [1.89, 1.563, 10.251], [0.536, 1.276, 5.855], [8.693, 3.921, 6.96], [8.406, 7.182, 7.997], [3.524, 8.999, 12.026], [0.491, 7.145, 7.89], [8.921, 4.624, 10.082], [7.746, 1.841, 9.823], [2.058, 3.404, 5.346], [9.74, 7.282, 8.936], [9.741, 6.056, 10.06], [7.252, 9.228, 9.876], [4.563, 2.6, 8.235], [2.713, 7.747, 11.423], [2.285, 4.975, 11.475], [7.458, 4.975, 10.627], [5.439, 8.671, 7.729], [8.586, 9.339, 10.791], [3.94, 5.146, 5.207], [1.858, 6.798, 5.617], [2.49, 5.167, 9.845], [4.308, 0.776, 5.906], [6.01, 5.63, 10.943], [1.151, 7.888, 11.61], [6.03, 9.64, 8.88], [7.02, 7.79, 5.823], [0.993, 7.533, 14.362], [3.988, 1.074, 11.855], [7.302, 1.797, 8.292], [9.703, 8.629, 9.831], [4.41, 7.724, 5.462], [0.564, 7.515, 6.293], [6.578, 8.192, 12.511], [9.622, 7.086, 5.665], [4.414, 2.258, 5.157], [3.207, 2.193, 10.983], [9.156, 0.327, 11.243], [1.221, 1.483, 8.779], [6.127, 2.892, 8.332], [3.434, 6.524, 5.943], [5.466, 4.905, 12.262], [3.928, 3.719, 7.28], [5.436, 10.142, 5.549], [4.317, 1.161, 7.498], [8.194, 6.815, 6.417], [3.628, 3.622, 5.691], [8.135, 2.38, 7.008], [3.183, 6.268, 12.172], [0.884, 2.815, 6.275], [3.536, 6.479, 7.553], [10.143, 1.418, 9.084], [1.424, 10.497, 6.355], [8.848, 4.271, 8.521], [2.868, 0.084, 5.618], [5.616, 8.594, 6.112], [9.909, 5.093, 14.276], [0.703, 9.109, 6.036], [6.14, 7.224, 11.281], [2.862, 3.495, 11.876], [4.856, 10.088, 9.904], [10.112, 3.799, 6.187], [4.088, 2.671, 9.739], [3.592, 6.189, 9.156], [1.507, 2.741, 7.792], [5.056, 5.614, 9.606], [8.231, 8.466, 12.178], [4.595, 10.1, 11.52], [3.252, 7.602, 9.885], [6.468, 1.205, 19.925], [6.648, 6.816, 16.77], [10.066, 0.716, 22.313], [8.318, 10.1, 22.026], [10.162, 0.952, 20.186], [6.566, 9.778, 23.838], [8.317, 7.376, 21.834], [8.313, 2.126, 21.827], [8.256, 2.665, 19.696], [4.618, 6.604, 18.313], [5.082, 9.345, 17.963], [4.815, 8.63, 23.415], [10.102, 8.832, 19.744], [3.022, 3.594, 19.665], [1.314, 8.632, 23.419], [1.314, 4.854, 22.029], [2.942, 3.65, 16.636], [4.815, 10.101, 22.024], [8.314, 3.377, 23.413], [6.567, 9.077, 20.059], [8.316, 4.851, 22.027], [3.054, 1.038, 20.194], [1.614, 7.668, 16.134], [3.066, 2.085, 23.782], [3.07, 7.336, 23.791], [1.538, 6.472, 17.99], [6.565, 5.965, 22.318], [4.422, 1.466, 18.077], [9.97, 10.312, 18.353], [10.11, 3.508, 19.833], [4.813, 4.853, 22.027], [6.562, 7.337, 23.786], [6.564, 2.085, 23.78], [9.952, 5.979, 16.366], [10.274, 6.178, 20.191], [4.811, 7.378, 21.831], [2.883, 6.174, 20.193], [4.813, 2.127, 21.827], [10.062, 2.084, 23.786], [1.314, 10.102, 22.026], [3.065, 0.716, 22.312], [1.312, 7.38, 21.836], [8.194, 4.127, 18.172], [6.67, 5.472, 18.391], [8.316, 8.63, 23.417], [3.163, 10.327, 18.283], [3.064, 9.778, 23.839], [1.312, 2.129, 21.829], [4.814, 3.377, 23.413], [10.067, 9.776, 23.842], [10.062, 7.334, 23.795], [1.292, 7.508, 19.792], [10.064, 5.967, 22.32], [1.268, 2.261, 19.718], [1.313, 3.38, 23.415], [6.567, 0.714, 22.311], [3.064, 5.968, 22.319], [4.815, 2.59, 19.783], [8.517, 6.661, 18.425], [5.092, 4.082, 17.967], [6.329, 1.435, 16.477], [8.176, 8.004, 19.884], [6.588, 0.267, 18.099], [3.135, 5.178, 18.388], [6.564, 4.526, 23.84], [6.592, 6.479, 20.135], [2.905, 8.827, 19.591], [6.499, 3.739, 20.012], [1.308, 0.791, 18.189], [10.064, 4.525, 23.843], [4.981, 2.898, 16.356], [3.063, 4.526, 23.842], [4.806, 5.77, 13.844], [4.899, 7.988, 19.846], [8.598, 7.676, 16.667], [5.997, 7.495, 13.869], [8.832, 6.974, 14.736], [0.007, 8.796, 17.001], [5.954, 9.708, 12.326], [5.29, 4.217, 15.035], [1.079, 2.59, 15.916], [2.859, 9.164, 16.642], [1.145, 3.748, 17.867], [8.069, 9.287, 17.903], [1.664, 3.265, 16.704], [4.852, 7.733, 16.565], [9.982, 5.075, 18.444], [0.031, 6.8, 12.796], [3.463, 6.652, 15.728], [8.496, 1.256, 18.239], [9.554, 5.94, 15.085], [0.842, 5.166, 12.076], [9.543, 3.289, 10.86]]}, "structure_after_r2SCAN": {"cell_angstrom": [10.5, 10.5, 29.0], "elements": "O Si O O O O Si O O O Si O O Si O O Si Si Si O O Si O O O Si Si O Si O O O Si O O Si Si O O Si O Si O Si O O O O Si Si O O Si O O Si O O Si O O O O O O O Si O O O Si O O O Hf O O O O O Hf O O Hf O O Hf O O O Hf O O O Hf O O O Hf O Hf O O O O O O O O O O O Hf O O Hf Hf Hf O O Hf O O Hf Hf Hf Hf Hf Hf Hf O O O Hf Hf Hf O O O O O O Hf O Sc Sc Sc O O O O O O O O O C Sc Sc Sc O O C O O", "tags": "010010001011001101110100101100110100100110001000000100100001011101101111112212221112112212212112212111222112122222112122222121222111111121111212111111111111111111111", "positions_angstrom": [[7.891, 5.193, 6.296], [9.241, 1.74, 10.376], [6.822, 0.282, 8.026], [1.609, 0.13, 7.976], [1.888, 1.563, 10.256], [0.536, 1.276, 5.855], [8.693, 3.921, 6.96], [8.406, 7.182, 7.997], [3.547, 9.003, 12.032], [0.491, 7.145, 7.89], [8.982, 4.62, 10.076], [7.749, 1.856, 9.822], [2.058, 3.404, 5.346], [9.74, 7.282, 8.936], [9.78, 6.069, 10.061], [7.221, 9.188, 9.891], [4.563, 2.6, 8.235], [2.805, 7.75, 11.341], [2.398, 4.969, 11.413], [7.552, 5.015, 10.661], [5.439, 8.671, 7.729], [8.576, 9.364, 10.764], [3.94, 5.146, 5.207], [1.858, 6.798, 5.617], [2.686, 5.154, 9.808], [4.308, 0.776, 5.906], [6.068, 5.598, 10.84], [1.236, 7.906, 11.3], [6.03, 9.64, 8.88], [7.02, 7.79, 5.823], [1.399, 7.415, 13.951], [3.988, 1.082, 11.879], [7.302, 1.797, 8.292], [9.678, 8.641, 9.816], [4.41, 7.724, 5.462], [0.564, 7.515, 6.293], [6.61, 8.249, 12.5], [9.622, 7.086, 5.665], [4.414, 2.258, 5.157], [3.207, 2.189, 10.983], [9.147, 0.337, 11.233], [1.221, 1.483, 8.779], [6.127, 2.892, 8.332], [3.434, 6.524, 5.943], [5.368, 4.754, 11.986], [3.928, 3.719, 7.28], [5.436, 10.142, 5.549], [4.317, 1.161, 7.498], [8.194, 6.815, 6.417], [3.628, 3.622, 5.691], [8.135, 2.38, 7.008], [3.236, 6.284, 12.12], [0.884, 2.815, 6.275], [3.536, 6.479, 7.553], [10.139, 1.414, 9.074], [1.424, 10.497, 6.355], [8.848, 4.271, 8.521], [2.868, 0.084, 5.618], [5.616, 8.594, 6.112], [9.923, 4.747, 14.051], [0.703, 9.109, 6.036], [6.124, 7.146, 11.418], [2.884, 3.485, 11.884], [4.862, 10.118, 9.903], [10.112, 3.799, 6.187], [4.093, 2.648, 9.741], [3.739, 6.203, 9.113], [1.507, 2.741, 7.792], [5.258, 5.693, 9.431], [8.23, 8.519, 12.16], [4.592, 10.122, 11.51], [3.474, 7.612, 9.866], [7.015, 1.396, 19.4], [7.216, 6.922, 16.294], [10.625, 0.976, 21.758], [8.877, 10.36, 21.472], [10.721, 1.155, 19.617], [7.125, 10.038, 23.283], [8.876, 7.636, 21.279], [8.872, 2.386, 21.272], [8.828, 2.822, 19.142], [5.234, 6.697, 17.807], [5.631, 9.425, 17.341], [5.374, 8.89, 22.86], [10.658, 9.02, 19.21], [3.561, 3.794, 19.006], [1.874, 8.892, 22.864], [1.873, 5.114, 21.474], [3.485, 3.679, 16.125], [5.374, 10.361, 21.469], [8.874, 3.637, 22.858], [7.115, 9.274, 19.429], [8.875, 5.111, 21.472], [3.61, 1.26, 19.642], [2.069, 7.722, 15.677], [3.625, 2.345, 23.228], [3.629, 7.596, 23.236], [1.966, 6.525, 17.485], [7.124, 6.225, 21.763], [4.979, 1.547, 17.542], [10.529, 10.462, 17.809], [10.684, 3.691, 19.314], [5.372, 5.113, 21.473], [7.121, 7.597, 23.231], [7.123, 2.345, 23.226], [10.375, 6.007, 15.892], [10.806, 6.392, 19.67], [5.37, 7.638, 21.276], [3.452, 6.394, 19.611], [5.372, 2.387, 21.272], [10.621, 2.344, 23.231], [1.874, 10.362, 21.471], [3.624, 0.976, 21.757], [1.871, 7.64, 21.282], [8.772, 4.249, 17.644], [7.239, 5.575, 17.906], [8.876, 8.89, 22.862], [3.711, 10.42, 17.643], [3.623, 10.038, 23.284], [1.871, 2.389, 21.274], [5.373, 3.637, 22.858], [10.626, 10.036, 23.287], [10.622, 7.594, 23.24], [1.846, 7.659, 19.251], [10.624, 6.227, 21.766], [1.849, 2.432, 19.125], [1.872, 3.64, 22.86], [7.126, 0.974, 21.756], [3.623, 6.228, 21.765], [5.345, 2.774, 19.21], [9.08, 6.778, 17.914], [5.68, 4.156, 17.411], [6.904, 1.486, 15.964], [8.738, 8.173, 19.309], [7.149, 0.352, 17.619], [3.718, 5.378, 17.683], [7.123, 4.786, 23.286], [7.159, 6.678, 19.61], [3.451, 8.995, 18.989], [7.054, 3.929, 19.475], [1.877, 0.875, 17.63], [10.623, 4.785, 23.288], [5.536, 2.905, 15.849], [3.622, 4.786, 23.288], [4.955, 5.74, 13.607], [5.447, 8.13, 19.268], [9.106, 7.75, 16.138], [6.052, 7.634, 13.913], [9.23, 6.87, 14.217], [0.557, 8.865, 16.499], [5.958, 9.743, 12.311], [5.814, 4.312, 14.608], [1.749, 2.514, 15.288], [3.403, 9.198, 16.041], [1.578, 3.686, 17.226], [8.645, 9.396, 17.348], [2.216, 3.235, 16.123], [5.41, 7.814, 15.988], [10.564, 5.204, 17.927], [0.152, 6.82, 12.504], [3.882, 6.482, 15.55], [9.033, 1.364, 17.722], [9.83, 5.766, 14.695], [0.912, 5.156, 11.889], [9.575, 3.281, 10.853]]}, "run_times": ["melt and quench of 2 cells with the learned potential PET-MAD, 64 runs (165 atoms): 2,082 to 5,912 s each on 4 vCPUs (AMD EPYC, Intel Xeon).", "r²SCAN relaxation, 128 runs (165 atoms): 123 to 1,053 s each on 16 vCPUs (AMD EPYC, Intel Xeon).", "HSE06 single point, 4 runs (165 atoms): 531 to 640 s each on 16 vCPUs (AMD EPYC, Intel Xeon)."]}